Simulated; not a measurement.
{"formula": "BiCu2Te3", "space_group": "Cc", "property": "orbital make-up of the electronic states", "method": {"name": "r²SCAN+rVV10, with Löwdin's projections of the states", "program": "our DFT code", "known_error": "In our tests on 61 crystals, our DFT code and VASP agreed within 0.05 eV on a centre and 1 point on a share nine times in ten, but another choice of orbitals often changes a share by 10 to 60% of itself, and typically moves a centre by 0.1 eV, or by 0.3 for an early metal's d and 0.7 for a metal's p."}, "notes": ["Our DFT code projects the states on free atoms' orbitals, made orthogonal by Löwdin's method, and our own script averages over energy, so counts and shares are approximate.", "A shell's centre is the mean energy of the middle 80% of its filled states, over all its element's atoms, and its marks are the means around their 10% and 90% points. Its count includes its share of the bonds, so a formally empty shell has one too.", "Energies are from the Fermi level, and states are counted down to −12 eV, or −17 for Bi 6s, Bi 6p, Te 5s and Te 5p. A shell may have gaps between its marks, so its centre is a mean and needn't be a level. Weight in a distant band can pull a mark far out, and the centre too.", "Densities of states are of both spins, and are converged to about 5%, except beside narrow peaks and in dips. Those at the Fermi level are averaged over about 0.1 eV, so beside a steep edge they take in its tail.", "The rest of the states lies in shells that aren't named, such as most elements' outer s, or in no orbital, as between the atoms. Most metals' empty p shells aren't projected on, so their neighbours' counts and shares take in part of that weight.", "These states are calculated without spin–orbit coupling, which would split Bi 6p and Te 5p."], "values": {"filled_shells": {"Bi 6s": {"electrons_per_atom": 1.9, "centre_eV": -11.15, "lower_mark_eV": -13.0, "upper_mark_eV": -5.9}, "Bi 6p": {"electrons_per_atom": 2.7, "centre_eV": null, "lower_mark_eV": null, "upper_mark_eV": -1.1}, "Cu 3d": {"electrons_per_atom": 9.8, "centre_eV": -2.61, "lower_mark_eV": -3.7, "upper_mark_eV": -1.4}, "Te 5s": {"electrons_per_atom": 1.8, "centre_eV": -11.35, "lower_mark_eV": -12.7, "upper_mark_eV": -7.4}, "Te 5p": {"electrons_per_atom": 4.5, "centre_eV": -2.96, "lower_mark_eV": -5.0, "upper_mark_eV": -0.5}}, "states_at_the_fermi_level_per_eV_per_atom": 0.58, "mean_states_per_eV_per_atom_in_ranges_from_the_fermi_level": {"−1.5 to 0 eV": 0.72, "−0.3 to 0 eV": 0.58, "0 to 0.3 eV": 0.41, "0 to 1.5 eV": 0.23}, "shares_at_the_fermi_level_percent": {"Te 5p": 66, "Cu 3d": 23, "Bi 6p": 4, "Bi 6s": 2, "Te 5s": 1, "the rest": 4}, "states_at_the_fermi_level_per_eV_per_atom_of_its_element": {"Bi 6s": 0.061, "Bi 6p": 0.14, "Cu 3d": 0.4, "Te 5s": 0.011, "Te 5p": 0.77}}, "structure": {"cell": {"a": 7.119, "b": 14.511, "c": 7.039, "beta": 107.37}, "sites": [["Bi", "4a", 0, 0.0933, 0], ["Cu", "4a", 0.0218, 0.2664, 0.4647], ["Cu", "4a", 0.5154, 0.0755, 0.4634], ["Te", "4a", 0.3838, 0.3826, 0.0678], ["Te", "4a", 0.3836, 0.2184, 0.5907], ["Te", "4a", 0.4315, 0.0792, 0.0872]], "relaxed_in": "r²SCAN+rVV10", "starting_structure": "a calculated one from the Alexandria database"}, "ground_state": {"method": "r²SCAN+rVV10", "program": "our DFT code", "energy_above_hull_meV_per_atom": 102, "magnetic_order": "none"}, "notes_on_the_results": {"notes": ["Part of Bi 6p lies far down, among the s bands, which pull its lower mark down to −8.3 eV, and can pull its centre too, which comes out at −3.38 eV, so neither is given as a value.", "Within 1.5 eV of the Fermi level the density of states, per eV and atom and averaged over about 0.1 eV, is highest (0.80) at −1.00 eV. Within 1.5 eV of the Fermi level it is lowest (0.010) at +0.75 eV."]}, "run_times": {"this_property": ["Our DFT code, r²SCAN+rVV10 single point with density of states (12 atoms, 6×6×6 k-mesh, 1,210-point k-mesh for the density of states): 97 s on 16 vCPUs (AMD EPYC)."]}}